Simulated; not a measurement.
{"formula": "In7GaP8", "space_group": "F-43m", "property": "point defect", "of": {"defect": "Mn on Ga's site"}, "method": {"name": "HSE06 supercell at one k-point, with the atoms held where r²SCAN+rVV10 left them after a search in PBEsol, and corrected for its size", "program": "VASP 6.6.1, with our DFT code for the band gap and the permittivities, and pydefect 0.10.1 for the correction", "known_error": "Twelve levels of V to Ni in five semiconductors, none an oxide or halide, lay 0.2 eV too near the valence band on average and up to 0.75."}, "notes": ["Charges from +4 to −4 were calculated, in a supercell of 64 atoms whose images lie 11.7 Å apart. There, at one mean-value k-point, away from Γ, VASP relaxed 45 defect structures with PBEsol, and then, with r²SCAN+rVV10, the best at each charge that the defect held. A relaxation stops, often at its first step in the second functional, once it is predicted to gain under 4 meV more in the first or 8 meV in the second, and that gain is counted. One that runs out of steps may have up to 50 meV left. The size correction (after Kumagai and Oba) uses a static permittivity of 12.5.", "Where Mn has a partly filled d or f shell, its levels are less sure, since its structures and spins are r²SCAN's, and a hybrid too can misplace such a shell.", "Only the nearest neighbours are listed, so longer bonds may be left out."], "caution": "Some of these results are doubtful; see the notes after them.", "structure": {"cell": {"a": 11.661}, "sites": [["In", "4a", 0, 0, 0], ["In", "24g", 0.0004, 0.25, 0.25], ["Ga", "4b", 0.5, 0.5, 0.5], ["P", "16e", 0.3804, 0.3804, 0.3804], ["P", "16e", 0.875, 0.875, 0.875]], "relaxed_in": "r²SCAN+rVV10", "starting_structure": "an ordered model of a disordered alloy, made by putting other elements into a structure from the Materials Project or the Crystallography Open Database and relaxing it with the learned potential PET-OMat"}, "values": {"host_band_gap_eV": 1.41, "stable_charges": [0, -1], "transition_levels": [{"charges": "0/-1", "above_valence_band_eV": null, "below_conduction_band_eV": null}]}, "ground_state": {"method": "r²SCAN+rVV10", "program": "our DFT code", "energy_above_hull_meV_per_atom": 14, "magnetic_order": "none"}, "notes_on_the_results": {"notes": ["VASP then ran HSE06 on three of the defect's structures and on the perfect cell, with the atoms held. Those are the states that were stable in r²SCAN or might become so, and the hybrid hasn't tested any other charge. The valence-band top is the perfect cell's highest level, moved by r²SCAN's step from its k-point to the true top, and the gap of 1.4 eV is HSE06's by our DFT code.", "A carrier is widely spread in the hybrid. In so small a cell its exchange with itself and the size correction then make its level too deep, so that isn't settled. In our tests such acceptors came out 0.15 to 0.35 eV deeper than measured.", "As the Fermi level rises through the gap, the defect's charge goes from 0 to −1. (0/−1) isn't settled, and came out 0.22 eV above the valence-band top and 1.19 eV below the conduction-band bottom. No positive state was found to be stable in the gap (though the crossing (+1/0) lies only 0.01 eV inside the valence band).", "Counting from the valence-band top, the study from r²SCAN+rVV10's energies, in the same gap, has (0/−1) at 0.18 eV.", "At a charge of 0, with four unpaired electrons and 88% of the atoms' spin on one Mn, it has 4 P at 2.44 Å, where Ga had 4 P at 2.41 Å. At a charge of −1, with five unpaired electrons and 95% of the atoms' spin on one Mn, it has 4 P at 2.44 Å, where Ga had 4 P at 2.41 Å.", "At a charge of 0 a carrier has a wide orbital, which in so small a cell gains up to 0.08 eV too much by exchange with itself, so it may be bound that much less.", "The remaining notes are on the crystal's structure and ground state.", "At its size, the gap in r²SCAN+rVV10 is typically 20 to 40% too narrow, by our tests, and can be under half the real one."]}, "run_times": {"this_property": ["Our DFT code, r²SCAN single point, 2 runs (16 atoms): 5 s (3×3×3 k-mesh) and 8 s (5×5×5 k-mesh) on 4 vCPUs (AMD EPYC).", "Our DFT code, r²SCAN single point with band energies, 3 runs (16 atoms): from 6 s (3×3×3 k-mesh, bands at 2 k-points) to 12 s (3×3×3 k-mesh, bands at 22 k-points) on 4 vCPUs (AMD EPYC), summing to 28 s.", "Our DFT code, HSE06 single point (16 atoms, 4×4×4 k-mesh): 46 s on 16 vCPUs (AMD EPYC).", "Our DFT code, r²SCAN DFPT Γ-point phonons, permittivity and Born charges with their ground state (16 atoms, 4×4×4 k-mesh, 6×6×6 k-mesh for the density and further k-points of its own for the field's response): 83 s on 16 vCPUs (AMD EPYC).", "pydefect, finite-size charge corrections, 49 runs: 2 to 4 s each on 4 vCPUs, summing to 2.3 min.", "Its runs, timed or not, include those on the perfect crystal, and the semilocal search for the defect's structures."]}}